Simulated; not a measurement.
{"formula": "TiAl", "space_group": "P4/mmm", "property": "relaxed structure and ground state", "method": {"name": "revPBE+D3", "program": "dft", "in_general": "The crystal is relaxed with density functional theory in a plane-wave PAW code, using revPBE+D3, with spin. That is revPBE, a GGA functional, with the D3(BJ) correction for dispersion forces. DFT starts from a learned potential's guess (PET-MAD or PET-OMat) where that lies near the starting structure, and from the starting structure too where the guess goes far. A few collinear magnetic orders are tried wherever a moment survives, and the relaxation keeps the starting symmetry unless such an order lowers it. All this is at 0 K, for perfectly ordered crystals, without zero-point energy, spin–orbit coupling or a Hubbard U."}, "structure": {"cell": {"a": 2.763, "c": 3.983}, "sites": [["Ti", "1a", 0, 0, 0], ["Al", "1d", 0.5, 0.5, 0.5]], "relaxed_in": "revPBE+D3", "starting_structure": "a calculated one from the Materials Project", "before_relaxation": {"space_group": "P4/mmm", "cell": {"a": 2.811, "c": 4.066}, "sites": [["Ti", "1a", 0, 0, 0], ["Al", "1d", 0.5, 0.5, 0.5]]}}, "values": {"volume_Å3_per_atom": 15.2, "density_g_per_cm3": 4.09, "formation_energy_eV_per_atom": -0.413, "band_gap_eV": 0.0, "magnetic_order": "none"}, "notes_on_the_results": {"notes": ["Relaxed TiAl: space group P4/mmm, 2 atoms in the primitive cell, 15.20 Å³ per atom, 4.09 g/cm³", "Neighbours: Ti has 4 Ti at 2.76 Å and 8 Al at 2.79 Å [cuboctahedron]. Al has 4 Al at 2.76 Å and 8 Ti at 2.79 Å [cuboctahedron].", "Formation energy: −0.413 eV per atom, from ω-Ti (space group P6/mmm; revPBE+D3 puts this form 19 meV per atom lower than hcp Ti) and fcc Al (space group Fm-3m).", "Magnetism: no moments. No lower state came from starting with parallel or opposed spins. The first, coarse run had moments, which died in the relaxation.", "Band gap (revPBE+D3): none, so it is a metal. The density of states at the Fermi level, averaged over about 0.1 eV, is 0.86 per eV per atom."]}, "run_times": {"this_calculation": ["revPBE+D3 single point, 10 runs: from 2 s (2 atoms, 256 k-points, spin-polarised) to 20 s (4 atoms, 864 k-points, spin-polarised, light settings) on 4 vCPUs, summing to 76 s.", "revPBE+D3 relaxation, 3 runs (2 atoms): from 20 s (6,936 k-points, 4 steps) to 39 s (2,700 k-points, spin-polarised, 6 steps) on 4 vCPUs (Intel Xeon), summing to 97 s.", "revPBE+D3 single point with band energies (2 atoms, 1,372 k-points, bands at 558 k-points): 2 s on 4 vCPUs (AMD EPYC).", "s-dftd3, D3 dispersion energies at several volumes (2 atoms): 1 s on 4 vCPUs (AMD EPYC).", "Together these used 12 vCPU-minutes."]}}